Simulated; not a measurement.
{"property": "migration barrier of a dopant or an impurity", "host": "BN", "host_structure": "zinc-blende", "guest": "W", "defect": "interstitial W", "charge": 2, "unpaired_electrons": 0, "choice_of_charge": "A rough first look in r²SCAN tried the charges +6, +5, +4, +3 and +2. This one was taken as the lowest of those over part of the gap. It needn't be the stable one at a given Fermi level.", "definition": "The highest point of the lowest path that was found on which the guest can travel without end in at least one direction, counted from the defect's lowest form (a form is a relaxed local minimum), at a fixed charge and spin. As for diffusion in equilibrium, the path needn't pass through that form, though a guest that starts there has to get out of it first. The guest may take a host atom's site while that atom stays beside it (within 3.3 Å for the lowest form, unless the path has a lower one, and about 4.7 Å on the way, or 0.3 Å more in the larger cell). It leaves out the energy to form the defect, and any trapping at others.", "method": "Plane-wave PAW DFT in our DFT code, on the host's r²SCAN lattice, with the supercell fixed and all atoms free. Forms were relaxed from many starts and joined by climbing-image elastic bands, in r²SCAN at 420 eV, in 128 sites with one mean-value k-point. The search then went on from its low forms and hops in 432 sites with the Γ point. In all it took 118 relaxations and 99 bands in r²SCAN. r²SCAN's barrier is from single points on the deciding structures, at 520 eV with one mean-value k-point. HSE06's adds to each of those the change from r²SCAN to HSE06 in the 128-site cell, where both relaxed the forms and the bands. HSE06 had no search of its own. The barrier has no spin polarisation. Single points at 420 eV, with the searches' k-points, then tested the lowest form and the highest saddle against r²SCAN's triplet and, if that lay under 2.5 eV above, against a start with opposite spins. Warnings about magnetism can come from those. A charged cell has a uniform background, and no correction, which would nearly cancel in a barrier. There is no zero-point, thermal, spin–orbit or added dispersion term.", "known_errors": "Against measured barriers of interstitials, r²SCAN missed 13 in covalent semiconductors, mostly silicon, by 0.11 eV on average (at worst 0.75 too low); 5 of H, Li and He in TiO₂, SnO₂ and In₂O₃ by 0.42 eV on average (at worst 1.15 too low); and 10 loosely measured ones, most in nitrides, by 0.43 eV on average (at worst 1.15 too low). HSE06 did about as well. None was of a halogen or in HfO₂, ZrO₂ or Al₂O₃, and a measured barrier can include trapping or be along a harder direction. The search can miss a lower form or path. A second one, with other random starts and twice the effort, moved 3 of 97 barriers by over 0.1 eV. VASP, on the same structures, came within 0.02 eV of 18 r²SCAN barriers of closed-shell defects in hosts with a gap, on average, and 0.11 at worst.", "migration_barrier_eV": {"r2SCAN": 2.13, "HSE06": 2.15}, "r2SCAN_barrier_is_for_travel": "in all three dimensions", "directions": {"about": "These are r²SCAN's as relaxed, and those by extent count from form A. Directions and planes are in the conventional cell, and stand for their equivalents, which together may span more dimensions than one path does. All but the lowest had a lighter search, and so are upper bounds.", "r2SCAN_barriers_by_extent_of_travel_eV": {"in all three dimensions": 2.12}}, "path": {"about": "Structures and energies here are r²SCAN's as relaxed, before the final single points, and energies count from form A. A letter stands for all of a form's copies by symmetry, and a hop may be taken either way. Up to five of the lowest forms are listed, with those on the path. Other atoms than those named may lie well off their sites.", "forms": {"A": {"r2SCAN_energy_eV": 0.0, "is": "W between the sites. Nearest to the guest are 6 N at 1.87 to 2.13 Å and 4 B at 1.96 to 2.01 Å."}, "B": {"r2SCAN_energy_eV": 0.04, "is": "W between the sites. Nearest to the guest are 6 N at 1.94 to 2.10 Å and 4 B at 1.96 Å."}, "C": {"r2SCAN_energy_eV": 0.46, "is": "W on a site of B, with a displaced B atom 1.9 Å from it. Nearest to the guest are 4 N at 1.82 to 1.99 Å and 1 B at 1.93 Å."}, "D": {"r2SCAN_energy_eV": 0.63, "is": "W 0.3 Å from a site of B, with a displaced B atom 1.9 Å from it. Nearest to the guest are 3 N at 1.83 to 1.89 Å, 1 B at 1.87 Å and 1 N at 2.10 Å."}, "E": {"r2SCAN_energy_eV": 0.68, "is": "W between the sites. Nearest to the guest are 4 B at 1.91 to 2.09 Å and 6 N at 1.99 to 2.10 Å."}, "F": {"r2SCAN_energy_eV": 0.74, "is": "W between the sites. Nearest to the guest are 4 B at 1.95 to 2.05 Å and 6 N at 2.03 to 2.04 Å."}, "G": {"r2SCAN_energy_eV": 1.19, "is": "W on a site of B, with a displaced B atom 2.1 Å from it. Nearest to the guest are 4 N at 1.88 to 2.02 Å and 1 B at 2.15 Å."}}, "hops": [{"hop": 1, "between": ["A", "F"], "largest_moves": "B by 0.8 Å", "r2SCAN_energies_along_it_eV": [0.0, 1.01, 0.76, 0.73, 0.74]}, {"hop": 2, "between": ["F", "C"], "largest_moves": "W by 1.3 Å and B by 1.3 Å", "r2SCAN_energies_along_it_eV": [0.74, 0.72, 0.96, 1.86, 2.12, 1.35, 0.95, 0.64, 0.46], "is_the_highest": true, "its_moments_or_occupations_change_on_the_way": true}, {"hop": 3, "between": ["C", "D"], "largest_moves": "B by 0.4 Å", "r2SCAN_energies_along_it_eV": [0.46, 0.51, 0.61, 0.68, 0.63]}, {"hop": 4, "between": ["G", "D"], "largest_moves": "B by 1.2 Å and W by 0.5 Å", "r2SCAN_energies_along_it_eV": [1.19, 1.23, 1.61, 0.97, 0.63]}], "a_sequence_of_hops_that_repeats": [1, 2, 3, 4, 4, 3, 2, 1], "at_the_highest_saddle": "Nearest to the guest are 1 B at 1.82 Å, 3 N at 1.86 to 1.89 Å and 3 B at 2.14 to 2.18 Å.", "in_HSE06": "Its value is from another path than this one, which comes close in r²SCAN."}, "r2SCAN_as_relaxed_by_sites_in_the_supercell_eV": {"128": 1.93, "432": 2.12, "128, for the larger cell's form and saddle": 2.03}, "structures": {"about": "The cells are the host's r²SCAN ones. The atoms are those within 4.5 Å of the guest, in Å from it, as r²SCAN relaxed them. The saddle needn't lie beside the lowest form.", "space_group": "F-43m (216)", "conventional_cell_ang": [[3.61, 0.0, 0.0], [0.0, 3.61, 0.0], [0.0, 0.0, 3.61]], "supercell_ang": [[0.0, 10.829, 10.829], [10.829, 0.0, 10.829], [10.829, 10.829, 0.0]], "lowest_form": ["W 0.00 0.00 0.00", "N -0.02 0.02 1.87", "B 0.62 1.29 -1.34", "B -1.29 -0.62 -1.34", "N 0.19 -1.96 0.02", "N 1.96 -0.19 0.02", "B -1.35 1.35 0.54", "B 1.31 -1.31 0.77", "N -0.22 2.08 -0.24", "N -2.08 0.22 -0.24", "N -0.20 0.20 -2.11", "B 0.85 0.98 2.61", "B -0.98 -0.85 2.61", "B 2.68 0.93 0.79", "B -0.93 -2.68 0.79", "N 1.70 1.86 1.62", "N -1.86 -1.70 1.62", "B 2.71 -0.90 -1.07", "B 0.90 -2.71 -1.07", "B 0.81 2.85 0.75", "B -2.85 -0.81 0.75", "N 1.73 -1.73 -1.97", "B 0.83 -0.83 -2.91", "N -1.97 1.97 1.66", "N 1.90 -1.90 1.84", "N 1.71 1.94 -2.01", "N -1.94 -1.71 -2.01", "B -1.10 2.94 -1.16", "B -2.94 1.10 -1.16", "B -1.08 1.08 -2.99", "N -1.97 1.97 -2.03", "B 0.85 -2.71 2.64", "B 2.71 -0.85 2.64", "N 1.76 0.07 3.48", "N -0.07 -1.76 3.48", "B -0.99 2.82 2.56", "B -2.82 0.99 2.56", "N -0.09 1.90 3.46", "N -1.90 0.09 3.46", "N 3.58 0.06 1.70", "N -0.06 -3.58 1.70", "B 2.76 -2.76 0.76", "N 3.51 1.86 -0.16", "N -1.86 -3.51 -0.16", "B 2.62 2.80 -1.05", "B -2.80 -2.62 -1.05", "B -0.98 -2.62 -2.88", "B 2.62 0.98 -2.88", "N 3.61 -1.80 -0.16", "N 1.80 -3.61 -0.16", "N 3.53 0.07 -1.96", "N -0.07 -3.53 -1.96", "N -3.71 0.10 1.64", "N -0.10 3.71 1.64", "N 1.71 3.70 -0.17", "N -3.70 -1.71 -0.17", "B -2.88 2.88 0.72", "N 1.71 0.09 -3.77", "N -0.09 -1.71 -3.77", "B 0.79 2.86 -2.93", "B -2.86 -0.79 -2.93", "N -3.76 1.95 -0.19", "N -1.95 3.76 -0.19", "N -0.12 3.75 -2.01", "N -3.75 0.12 -2.01", "N -0.12 1.94 -3.82", "N -1.94 0.12 -3.82"], "highest_saddle": ["W 0.00 0.00 0.00", "B -1.51 -0.72 -0.72", "N 0.63 -1.65 0.59", "N 0.63 0.59 -1.65", "N -1.63 0.68 0.68", "B 1.48 -0.61 1.42", "B 1.48 1.42 -0.61", "B -0.57 1.49 1.49", "N 0.41 2.25 0.41", "N 0.41 0.41 2.25", "N 2.28 0.39 0.39", "B -0.46 -2.38 1.36", "B -0.46 1.36 -2.38", "B -2.35 -0.45 1.42", "B -2.35 1.42 -0.45", "N -1.55 -1.65 -1.65", "B 1.40 -2.39 -0.50", "B 1.40 -0.50 -2.39", "N -1.38 -1.39 2.23", "N -1.38 2.23 -1.39", "N 2.25 -1.40 -1.40", "B -0.49 -0.51 3.16", "B -0.49 3.16 -0.51", "B 3.18 -0.52 -0.52", "B -0.45 -2.38 -2.38", "B -2.33 -0.52 -2.44", "B -2.33 -2.44 -0.52", "N -3.17 -1.37 0.40", "N -3.17 0.40 -1.37", "N -1.37 -3.22 0.40", "N -1.37 0.40 -3.22", "N 0.44 -3.22 -1.40", "N 0.44 -1.40 -3.22", "N 2.31 -1.43 2.29", "N 2.31 2.29 -1.43", "N -1.42 2.32 2.32", "B 1.35 1.33 3.14", "B 1.35 3.14 1.33", "B 3.17 1.32 1.32", "N 2.24 2.21 2.21", "N 0.43 -3.25 2.26", "N 0.43 2.26 -3.25", "N -3.24 0.43 2.29", "N -3.24 2.29 0.42", "N 2.29 -3.25 0.41", "N 2.29 0.41 -3.25", "B 1.34 -2.33 3.16", "B 1.34 3.16 -2.33", "B -2.32 1.33 3.18", "B -2.32 3.18 1.33", "B 3.18 -2.33 1.32", "B 3.18 1.32 -2.33", "B -4.11 -0.49 -0.49", "B -0.46 -4.13 -0.50", "B -0.46 -0.50 -4.13", "N -1.38 0.41 4.04", "N -1.38 4.04 0.41", "N 0.43 -1.40 4.03", "N 0.43 4.03 -1.40", "N 4.05 -1.41 0.41", "N 4.05 0.41 -1.41"]}, "warnings_in_any_run_including_those_set_aside": {"cutoff_below_recommended": "The cutoff of 420 eV is below the recommended 500 eV.", "changed_orbitals": "An atom's p, d or f electrons moved to other orbitals or atoms between two SCF runs.", "neb_end_point": "The last end point is at least 0.041 eV higher than another geometry on the same side of the energy maximum, so the barrier from this end point is underestimated.", "neb_electronic_states": "The barrier may be based on energies from two different electronic states.", "lost_moment": "An atom or the cell lost its initial magnetic moment."}, "run_times": ["a first look at one charge, with several r²SCAN relaxations side by side, in our DFT code (129 atoms): 269 s on 16 vCPUs (AMD EPYC).", "a stretch of the search, which is many r²SCAN relaxations and elastic bands, in our DFT code, 4 runs (129 to 433 atoms): 1,681 to 6,474 s each on 16 vCPUs (AMD EPYC).", "r²SCAN single point, in our DFT code, 2 runs (129 atoms): 26 to 30 s each on 16 vCPUs (AMD EPYC).", "r²SCAN single point, at the higher cutoff and on the finer mesh, in our DFT code, 4 runs (433 atoms): 66 to 100 s each on 16 vCPUs (AMD EPYC).", "relaxations in r²SCAN and then in HSE06, in our DFT code, 2 runs (129 atoms): 66 to 67 s each on 16 vCPUs (AMD EPYC).", "elastic bands in r²SCAN and then in HSE06, with their ends' relaxations, in our DFT code, 2 runs (129 atoms): 783 to 942 s each on 16 vCPUs (AMD EPYC).", "HSE06 single point, in our DFT code (129 atoms): 38 s on 16 vCPUs (AMD EPYC).", "r²SCAN single points that test a closed shell against spin-polarised states, in our DFT code (433 atoms): 289 s on 16 vCPUs (AMD EPYC).", "r²SCAN and HSE06 single points that test a closed shell against spin-polarised states, in our DFT code, 2 runs (129 atoms): 266 to 292 s each on 16 vCPUs (AMD EPYC)."]}